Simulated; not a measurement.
{"formula": "La4GeSe3", "space_group": "I4/mmm", "property": "surface energy and work function", "of": {"face": "(1 0 1)", "termination": "half a plane of LaSe, with LaSe at 1.38 Å and LaGe at 2.74 Å beneath it as cut"}, "method": {"name": "r²SCAN+rVV10 on a slab", "program": "dft", "known_error": "In our r²SCAN tests, work functions were 0.2 eV too low on average and up to 0.7 (37 faces of 16 crystals), and five elements' mean surface energies within 21% of measurement; compounds' are untested."}, "notes": ["The surface stress is rough: in our test on one face of a metal, it went from 0.8 to 1.9 N/m with the mesh and the thickness.", "The cut leaves half of one plane on each side, and a face that ends in a whole plane can have very different values.", "The cut breaks 11.9 La–Se (3.06 to 3.13 Å) and 2.4 La–Ge (3.06 Å) bonds per nm², for the two new faces together.", "The slab is bare and stoichiometric. A learned potential (PET-OMat) chose its cut and starting positions, from which r²SCAN+rVV10 relaxed it. A reconstruction may have been missed, and no other thickness was tried."], "structure": {"cell": {"a": 6.123, "c": 12.289}, "sites": [["La", "4c", 0, 0.5, 0], ["La", "4e", 0, 0, 0.2456], ["Ge", "2a", 0, 0, 0], ["Se", "2b", 0, 0, 0.5], ["Se", "4d", 0, 0.5, 0.25]], "relaxed_in": "r²SCAN+rVV10", "starting_structure": "a calculated one from the Alexandria database", "slab": {"atoms": 48, "thickness_A": 16.4, "surface_cell": {"a": 6.12, "b": 13.73, "gamma": 90.0}}}, "values": {"surface_energy_J_per_m2": 1.03, "work_function_eV": 2.44, "tensile_surface_stress_averaged_over_directions_N_per_m": 0.7, "outer_atoms_move_out_from_slab_middle_A": {"Se": 0.07, "La": -0.21}}, "ground_state": {"method": "r²SCAN+rVV10", "program": "dft", "energy_above_hull_meV_per_atom": 0, "magnetic_order": "none"}, "notes_on_the_results": {"notes": ["Another cut of this face gives 1.01 J/m², as the mean of its two sides."]}, "run_times": {"this_property": ["The learned potential PET-OMat, first guess at the structure, which DFT may not use (8 atoms): 8 s on 4 vCPUs (Intel Xeon).", "The learned potential PET-OMat, screening and relaxations of candidate slabs, 3 runs (at most 112 atoms): from 21 s (1 face) to 93 s (12 faces) on 16 vCPUs, summing to 2.4 min.", "r²SCAN+rVV10 relaxation in a fixed cell, 4 runs (cell with vacuum): from 39 s (24 atoms, 36 k-points, 5 steps) to 93 s (48 atoms, 18 k-points, 5 steps) on 16 vCPUs, summing to 4.0 min.", "r²SCAN+rVV10 single point, 8 runs: from 27 s (8 atoms, 891 k-points) to 3.0 min (48 atoms, 36 k-points, cell with vacuum) on 16 vCPUs (Intel Xeon), summing to 9.7 min.", "Together these used 4.3 vCPU-hours.", "These runs were for 4 cuts of its faces together."]}}